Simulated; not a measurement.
{"formula": "Ca3AsBr3", "space_group": "Pm-3m", "property": "surface energy and band edges", "of": {"face": "(3 1 0)", "terminations": ["half a plane of Ca2Br2, with Br (out of CaAsBr) at 0.93 Å, half a plane of Ca2Br2 at 1.86 Å and CaAsBr at 2.79 Å beneath it as cut", "half a plane of Ca2Br2, with CaAs (out of CaAsBr) at 0.93 Å, half a plane of Ca2Br2 at 1.86 Å and CaAsBr at 2.79 Å beneath it as cut"]}, "method": {"name": "r²SCAN+rVV10 on a slab", "program": "dft"}, "notes": ["The cut isn't flat, but goes round some atoms.", "The cut breaks 7.3 Ca–Br (2.94 Å) and 3.6 Ca–As (2.94 Å) bonds per nm², for the two new faces together.", "The slab's two sides differ, so its energy and stress are their means, and any pair of numbers is in the order of the terminations.", "The slab is bare and stoichiometric. A learned potential (PET-OMat) chose its cut and starting positions, from which r²SCAN+rVV10 relaxed it, with its middle held.", "The remaining notes are on the crystal's structure and ground state.", "The gap in r²SCAN+rVV10 is typically 20 to 30% too narrow, by our tests."], "caution": "Some of these results are doubtful; see the notes after them.", "values": {"mean_surface_energy_J_per_m2": null, "ionisation_energy_eV": null, "electron_affinity_eV": null}, "structure": {"cell": {"a": 5.889}, "sites": [["Ca", "3c", 0, 0.5, 0.5], ["As", "1b", 0.5, 0.5, 0.5], ["Br", "3d", 0.5, 0, 0]], "relaxed_in": "r²SCAN+rVV10", "starting_structure": "a calculated one from the Materials Project", "slab": {"atoms": 42, "thickness_A": 11.2, "surface_cell": {"a": 5.89, "b": 18.62, "gamma": 90.0}}}, "ground_state": {"method": "r²SCAN+rVV10", "program": "dft", "energy_above_hull_meV_per_atom": 0, "magnetic_order": "none"}, "notes_on_the_results": {"notes": ["More than 3.5 Å below the face, neighbouring atoms move 0.6 Å against each other as the slab relaxes, so it may no longer be a piece of this crystal. So its figures are unreliable, and none is given as a value."], "on_the_method": {"known_error": "None applies, since it gives no value."}}, "run_times": {"this_property": ["The learned potential PET-OMat, first guess at the structure, which DFT may not use (7 atoms): 8 s on 4 vCPUs (AMD EPYC).", "The learned potential PET-OMat, screening and relaxations of candidate slabs, 3 runs (at most 128 atoms): from 49 s (1 face) to 3.5 min (7 faces) on 16 vCPUs (AMD EPYC), summing to 5.3 min.", "r²SCAN+rVV10 single point, 8 runs: from 7 s (7 atoms, 104 k-points) to 45 s (28 atoms, 6 k-points, cell with vacuum) on 4 vCPUs (AMD EPYC), summing to 3.3 min.", "r²SCAN+rVV10 single point, 8 runs (cell with vacuum): from 14 s (28 atoms, 12 k-points) to 71 s (63 atoms, 8 k-points) on 16 vCPUs, summing to 5.6 min.", "r²SCAN+rVV10 relaxation in a fixed cell, 7 runs (cell with vacuum): from 12 s (21 atoms, 9 k-points, 4 steps) to 51 s (63 atoms, 3 k-points, 5 steps) on 16 vCPUs (AMD EPYC), summing to 3.4 min.", "r²SCAN+rVV10 single point with band energies, 3 runs (cell with vacuum): from 25 s (28 atoms, 16 k-points, bands at 17 k-points) to 2.2 min (63 atoms, 8 k-points, bands at 13 k-points) on 16 vCPUs (AMD EPYC), summing to 3.7 min.", "r²SCAN+rVV10 single point with band energies, 2 runs (7 atoms, bands at 1 k-point): 7 s (54 k-points) and 7 s (32 k-points) on 4 vCPUs (AMD EPYC).", "HSE06 single point, 4 runs: from 8 s (7 atoms, 54 k-points) to 95 s (42 atoms, 3 k-points, cell with vacuum) on 16 vCPUs (AMD EPYC), summing to 3.5 min.", "Together these used 6.0 vCPU-hours.", "These runs were for 4 cuts of its faces together."]}}